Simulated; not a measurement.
{"formula": "Sb6O13", "space_group": "Imm2", "property": "band gap under pressure", "method": {"name": "r²SCAN, from cells of slightly less and more volume with the shape and atoms relaxed, at 0 K", "program": "dft", "known_error": "In our tests of r²SCAN on nine mostly stiff crystals without moments, the gap's dE/d ln V was on average 1.0 eV from the measured one and its dE/dP 7 meV per GPa, though a soft crystal's error per GPa can be many times that."}, "notes": ["The slopes leave out spin–orbit coupling, which can change them.", "The remaining notes are on the crystal's structure and ground state.", "The gap in r²SCAN is typically 20 to 30% too narrow, by our tests."], "caution": "Some of these results are doubtful; see the notes after them.", "values": {"gap_slope_with_pressure_meV_per_GPa": null, "gap_slope_with_log_volume_eV": null, "least_direct_gap_slope_with_log_volume_eV": -11.5, "hydrostatic_bulk_modulus_GPa": 126}, "structure": {"cell": {"a": 7.235, "b": 7.259, "c": 10.422}, "sites": [["Sb", "4c", 0.2349, 0, 0], ["Sb", "4c", 0.25, 0, 0.4875], ["Sb", "4d", 0, 0.2528, 0.2416], ["O", "2a", 0, 0, 0.1686], ["O", "2a", 0, 0, 0.5546], ["O", "2a", 0, 0, 0.9115], ["O", "2b", 0, 0.5, 0.3063], ["O", "2b", 0, 0.5, 0.9224], ["O", "8e", 0.1908, 0.2884, 0.1069], ["O", "8e", 0.1959, 0.2081, 0.3678]], "relaxed_in": "r²SCAN", "starting_structure": "a calculated one from the Materials Project"}, "ground_state": {"method": "r²SCAN", "program": "dft", "energy_above_hull_meV_per_atom": 55, "band_gap_eV": 2.52, "band_gap_with_spin_orbit_eV": 2.53, "magnetic_order": "none"}, "notes_on_the_results": {"notes": ["With 2% less and more volume (steps of 0.02 in ln V), and the shape and atoms relaxed, the pressure changes by +2.67 and −2.38 GPa, which is a bulk modulus of 126 GPa. Each 1% of volume changes a by 0.37%, b by 0.29% and c by 0.34%.", "The r²SCAN gap changes by +150 meV when squeezed and by −180 meV when stretched. Those make no single slope. The squeezed side alone gives a dE/d ln V of −7.51 eV and the stretched side −9.02, and neither counts as a result.", "The least direct gap changes by +227 meV when squeezed and by −233 meV when stretched, so its dE/d ln V is −11.51 eV and its dE/dP is 91.1 meV per GPa.", "A small strain leads to a lower energy, so the structure may be unstable, and these results are for it with its symmetry kept."]}, "run_times": {"this_property": ["r²SCAN relaxation in a fixed cell, 6 runs (19 atoms, 5×5×5 k-mesh): from 15 s (5 steps) to 52 s (3 steps) on 16 vCPUs, summing to 2.5 min.", "r²SCAN single point with band energies, 3 runs (19 atoms, 48 k-points, bands at 39 k-points): 10 to 21 s each on 16 vCPUs (Intel Xeon), summing to 45 s.", "Together these used 52 vCPU-minutes."]}}